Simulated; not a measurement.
{"formula": "Ag2HgIrF8", "space_group": "P2/m", "property": "Bader charges", "method": {"name": "r²SCAN, with Bader's analysis of the density", "program": "our DFT code", "known_error": "In our tests on over 100 crystals, our DFT code's and VASP's mean charges of an element differed by 0.01 e in the median, and by about 0.3 e at most, in perchlorates, where our DFT code's match a calculation with all the electrons."}, "notes": ["A Bader charge is not an oxidation state: in a salt it's usually smaller, and in an alloy it also counts how the atoms share the space.", "Our own script averages the atoms' charges, and gives any maximum of the density on a bond between two like atoms of a non-metal or metalloid to those atoms.", "The values leave out spin–orbit coupling.", "The remaining notes are on the crystal's structure and ground state.", "The magnetic orders were compared without spin–orbit coupling, which is strong on Ir, and can change which is lowest.", "r²SCAN can choose the wrong magnetic order, or give one to a crystal that really has none."], "caution": "The crystal's structure or ground state is in some doubt; see the notes after the results.", "structure": {"cell": {"a": 4.664, "b": 7.41, "c": 5.331, "beta": 94.24}, "sites": [["Ag", "2i", 0, 0.2574, 0], ["Hg", "1g", 0.5, 0, 0.5], ["Ir", "1h", 0.5, 0.5, 0.5], ["F", "2m", 0.1406, 0, 0.2514], ["F", "2n", 0.1502, 0.5, 0.2823], ["F", "4o", 0.3771, 0.3014, 0.7115]], "relaxed_in": "r²SCAN", "starting_structure": "a calculated one from the Alexandria database"}, "values": {"mean_charges_e": {"Ag": 0.86, "Hg": 1.29, "Ir": 2.13, "F": -0.64}, "mean_basin_volumes_Å3": {"Ag": 19.4, "Hg": 20.9, "Ir": 12.4, "F": 13.8}}, "ground_state": {"method": "r²SCAN", "program": "our DFT code", "energy_above_hull_meV_per_atom": 12, "magnetic_order": "antiferromagnetic"}, "notes_on_the_results": {"notes": ["The remaining notes are on the crystal's structure and ground state.", "The ground state's band edges weren't searched for again with spin–orbit coupling, so its gap with that may be too wide.", "Without a U, the gap in r²SCAN of a compound with moments on an open d shell can be several times too narrow.", "Spin–orbit coupling takes the ground state's largest spin moment from 0.45 to 0.30 μB."]}, "run_times": {"this_property": ["Our DFT code, r²SCAN single point with Bader charges (24 atoms, 264 k-points, spin-polarised): 2.5 min on 16 vCPUs (Intel Xeon)."]}}